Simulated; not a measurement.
{"formula": "TlMnInCl4", "space_group": "P2_1/m", "property": "Bader charges", "method": {"name": "r²SCAN+U+rVV10 (U = 1.7 eV on Mn), with Bader's analysis of the density", "program": "our DFT code", "known_error": "In our tests on over 100 crystals, our DFT code's and VASP's mean charges of an element differed by 0.01 e in the median, and by about 0.3 e at most, in perchlorates, where our DFT code's match a calculation with all the electrons."}, "notes": ["A Bader charge is not an oxidation state: in a salt it's usually smaller, and in an alloy it also counts how the atoms share the space.", "Our own script averages the atoms' charges, and gives any maximum of the density on a bond between two like atoms of a non-metal or metalloid to those atoms.", "The values leave out spin–orbit coupling.", "The remaining notes are on the crystal's structure and ground state.", "In our tests on five chlorides and bromides, the gap in r²SCAN with a U was up to 1.5 eV too narrow.", "With spin–orbit coupling a gap in r²SCAN+U+rVV10 is usually too narrow, so it needn't be nearer the real one than the gap without.", "r²SCAN+U+rVV10 can choose the wrong magnetic order, or give one to a crystal that really has none."], "caution": "The crystal's structure or ground state is in some doubt; see the notes after the results.", "values": {"mean_charges_e": {"Tl": 0.76, "Mn": 1.37, "In": 0.82, "Cl": -0.74}, "mean_basin_volumes_Å3": {"Tl": 30.6, "Mn": 13.3, "In": 30.6, "Cl": 31.5}}, "structure": {"cell": {"a": 6.74, "b": 6.964, "c": 9.085, "beta": 110.12}, "sites": [["Tl", "2e", 0.1893, 0.25, 0.0265], ["Mn", "2e", 0.7967, 0.25, 0.2227], ["In", "2e", 0.301, 0.25, 0.5726], ["Cl", "2e", 0.555, 0.25, 0.3555], ["Cl", "2e", 0.6258, 0.25, 0.9484], ["Cl", "4f", -0.0376, 0.4924, 0.7072]], "relaxed_in": "r²SCAN+U+rVV10 (U = 1.7 eV on Mn)", "starting_structure": "a calculated one from the Alexandria database"}, "ground_state": {"method": "r²SCAN+U+rVV10", "program": "our DFT code", "energy_above_hull_meV_per_atom": 76, "magnetic_order": "antiferromagnetic"}, "notes_on_the_results": {"notes": ["The remaining notes are on the crystal's structure and ground state.", "The ground state's band edges weren't searched for again with spin–orbit coupling, so its gap with that may be too wide."]}, "run_times": {"this_property": ["Our DFT code, r²SCAN+U+rVV10 single point with Bader charges (28 atoms, 48 k-points, spin-polarised): 77 s on 16 vCPUs (Intel Xeon)."]}}